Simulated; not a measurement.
{"title": "HF breaking the Si–O back bond of (*O)₃SiF, on amorphous SiO₂ with 4.1 OH per nm², at site 3", "sort": "cleavage of a back bond", "process": "chemical etching, by neutral molecules or atoms in a vacuum, with no ions, light or solvent", "equation": "(*O)₃SiF + HF(g) → (*O)₂SiF₂ + *OH", "notation": "A star marks an atom that is bound to the rest of the solid, a dot a dangling bond, and (g) one molecule or atom in the gas.", "surface": "amorphous SiO₂ with 4.1 OH per nm². On the reacting Si atom, F took the place of OH. The values are those of this slab's site 3 alone, and a glass's other sites can differ widely, even with the same formula.", "molecules": ["HF, hydrogen fluoride"], "series": [{"series": "A molecule breaks one of a surface atom's bonds (the proton's relay: none; the surface: amorphous SiO₂ with 4.1 OH per nm²; the site: 3; the bond: to *O (a back bond); the atom's end groups: F; the atom's bonds to the solid: 3)", "what_changes": "the etchant", "here": "HF"}, {"series": "A molecule breaks one of a surface atom's bonds (the etchant: HF; the surface: amorphous SiO₂ with 4.1 OH per nm²; the site: 3; the bond: to *O (a back bond); the atom's end groups: F; the atom's bonds to the solid: 3)", "what_changes": "the proton's relay", "here": "none"}, {"series": "A molecule breaks one of a surface atom's bonds (the etchant: HF; the proton's relay: none; the surface: amorphous SiO₂ with 4.1 OH per nm²; the site: 3; the bond: to *O (a back bond); the atom's bonds to the solid: 3)", "what_changes": "the atom's end groups", "here": "F"}, {"series": "A molecule breaks one of a surface atom's bonds (the etchant: HF; the proton's relay: none; the atom's end groups: F; the atom's bonds to the solid: 3; the kind of bond: one to the solid)", "what_changes": "the surface and its site, and where an atom has unlike bonds the one that breaks", "here": "amorphous SiO₂ with 4.1 OH per nm²; site 3; (*O)₃SiF; bond to *O (a back bond)"}, {"series": "A molecule breaks one of a surface atom's bonds (the etchant: HF; the proton's relay: none; the surface: amorphous SiO₂ with 4.1 OH per nm²; the site: 3; the atom's end groups at first: F; the kind of bond: one to the solid; the earlier steps' gas: HF)", "what_changes": "the number of earlier steps on that atom", "here": "0, (*O)₃SiF, bond to *O (a back bond)"}], "method": {"slab": "The slab was cut from a glass that the learned potential PET-MAD-S 1.6 quenched from the melt, and that r²SCAN+rVV10 relaxed to zero stress. Its lower part is held, and the cut bonds there are capped with H or OH. That potential chose which silanols to condense, and annealed the top, and r²SCAN+rVV10 then chose among several forms. For this record DFT relaxed all but the 34 held atoms of the slab's 100 (Si₂₉H₁₁O₅₉F), in a periodic cell of 12.05 by 12.04 Å at 91° (1.45 nm²) that is 25 Å high.", "dft": "Plane-wave PAW DFT, with a cutoff of 570 eV (around which the plane waves fade out), the Γ point alone, Gaussian smearing of 0.01 eV and a dipole correction. Each gas is one molecule in a box, at the same cutoff. Structures were converged on r²SCAN+rVV10's own forces, to 0.03 eV/Å unless a doubt says otherwise, by our optimiser, in which a learned potential only chooses the next point. Each energy is then a single point with a search for lower electronic states, magnetic ones included. The values in HSE06-D3(BJ), rev-vdW-DF2, RPBE and ωB97M-V are such single points on r²SCAN+rVV10's structures, and not those methods' own minima or saddles. RPBE has no dispersion term, so can put a state that dispersion binds, as it does a large adsorbed molecule, far too high.", "search": "Paths were searched with the potential PET-MAD (PET-MAD-S 1.6, learned from r²SCAN without spin), with D3(BJ) added. From 3 choices of reacting atoms it relaxed 175 poses with the bonds half made, tried to climb from 25 of them to saddles, and drove the bonds from 16 other starts, and found 38 paths, repeats included. 7 of the lowest paths were then tried in DFT. The record gives one that runs downhill from the gas if there is one, and otherwise the lowest, preferring those without side reactions. Each saddle has a negative curvature in DFT, and was followed down on both sides. A lower path, or another reaction altogether, may exist. Any barrier between the gas and the path's start wasn't searched for in DFT. Beside those counts, a second search from 35 new starts, with another learned potential, offered DFT two further paths. The path that is given came from it. The lowest product was also sought by a second search, from new starts. DFT also relaxed an adsorbed form that an earlier search had met on this surface, for this step or another. That gave the adsorbed complex.", "clusters": "A value “on a cluster” is the slab's in ωB97M-V, plus the named method's less ωB97M-V's on H6F2O3Si2, which is cut from each structure around the reacting atoms, with H on its 5 cut bonds. A gas is its own cluster. Those runs are the DFT code's, all-electron and scalar-relativistic, with the functionals in x2c-TZVPPall with added diffuse functions, and with no counterpoise correction. CCSD(T) is on restricted Hartree–Fock orbitals, with a frozen core and frozen natural orbitals, in x2c-TZVPPall, and MP2 adds the step to x2c-QZVPPall with diffuse functions, without extrapolating. Whatever the cluster leaves out, such as most of a molecule's binding by dispersion, stays the hybrid's. As a test of the cut, the change from r²SCAN+rVV10 to ωB97M-V in the barrier differs by 0.06 eV between cluster and slab, or 5% of that value. The lowest product has a cluster of its own, around its reacting atoms and any other changed bonds, which is cut from the surface before the step too. No test of that cut is given.", "zero_point_terms": "They are harmonic, from the vibrations of 8 atoms at and around the reacting bonds, with all the others held.", "warnings": "The optimiser's points go through the program's interface for dynamics, which can warn of a trajectory's energy whenever the search jumps to an unrelated structure. A real change of electronic state at a given structure shows against its single point, and is then listed as a doubt."}, "known_errors": ["Where 17 saddles from the same search were set against experiments, mostly for small molecules on silicon and metals, r²SCAN+rVV10's energy from the gas was off by 0.38 eV on average (70% of their mean size), and too low in 16. Against seven measured activation energies of eliminations from silanes, halodisilanes and germanes in the gas, r²SCAN+rVV10 with zero-point terms was off by 0.18 eV on average (8%), and missed our mark on the changes between like reactions (0.28 eV off, or about 100% of their mean size). On those molecules ωB97M-V (7%) and CCSD(T) (5%) met our marks. The highest step of one atom's removal didn't predict the measured activation energies of eight whole etches of Si and SiO₂, and missed our mark. Three of those, all by halogens or their atoms, had a stage for which no path to a stable product was found, and the other five were off by 0.8 eV on average (about 80%).", "In a random 44 steps with a whole barrier, a harder search from another seed moved that by a mean 0.04 eV (3%), and lowered no highest saddle by over 0.05 eV, but in two it found only a barrier 0.3 or 0.5 eV (5 or 48%) higher. Of eight with a partial or stray path, it lowered one by 1.05 eV (75% of those barriers' mean). Of 11 with no barrier, it gave a saddle in one. ", "Energies are electronic ones, extrapolated to no smearing, with no zero-point, thermal or entropy terms and no spin–orbit coupling. They hold for this slab and coverage, and the slab's size wasn't varied for this case."], "doubts": ["This is one patch of 1.5 nm² of one glass, whose sites differ from each other and from other patches'. It has strained small rings, and hollows about 5 Å deep."], "reacting_bonds": {"mechanism_searched": "The reacting Si atom gains F, and the O atom from which it parts gains H.", "site_and_mechanism": "directly", "bonds_to_form": ["Si79–F101", "O80–H102"], "bonds_to_break": ["F101–H102", "Si79–O80"]}, "outcome": "One saddle was found on the path.", "values": [{"quantity": "barrier", "definition": "The energy of the saddle less that of the adsorbed complex. The path itself starts 0.39 eV above the latter, and no barrier between those two was calculated.", "eV": {"r²SCAN+rVV10": 1.29, "CCSD(T) on a cluster": 1.44, "HSE06-D3(BJ)": 1.31, "rev-vdW-DF2": 1.19, "RPBE": 1.16, "ωB97M-V": 1.34}, "agreement": "The slab's 4 methods with dispersion span 0.15 eV, or 12% of r²SCAN+rVV10's value.", "zero_point_term_to_add_eV": {"r²SCAN+rVV10": -0.09}}, {"quantity": "saddle's energy from the gas", "definition": "The energy of the saddle less that of the reactants apart. It's negative where the saddle lies below the gas's level.", "eV": {"r²SCAN+rVV10": 0.59, "CCSD(T) on a cluster": 0.84, "HSE06-D3(BJ)": 0.73, "rev-vdW-DF2": 0.6, "RPBE": 0.87, "ωB97M-V": 0.72}, "agreement": "The slab's 4 methods with dispersion agree on the sign, and span 0.14 eV, or 24% of r²SCAN+rVV10's value. RPBE, without dispersion, has the same sign as r²SCAN+rVV10.", "zero_point_term_to_add_eV": {"r²SCAN+rVV10": -0.01}}, {"quantity": "reverse barrier", "definition": "The energy of the saddle less that of the path's end.", "eV": {"r²SCAN+rVV10": 1.72, "CCSD(T) on a cluster": 1.9, "HSE06-D3(BJ)": 1.73, "rev-vdW-DF2": 1.62, "RPBE": 1.66, "ωB97M-V": 1.78}, "agreement": "The slab's 4 methods with dispersion span 0.16 eV, or 9% of r²SCAN+rVV10's value.", "zero_point_term_to_add_eV": {"r²SCAN+rVV10": -0.11}}, {"quantity": "adsorption energy", "definition": "The energy of the adsorbed complex less that of the reactants apart. It's negative where the gas binds, before it reacts. Only places near the reacting sites were searched.", "eV": {"r²SCAN+rVV10": -0.69, "CCSD(T) on a cluster": -0.61, "HSE06-D3(BJ)": -0.59, "rev-vdW-DF2": -0.59, "RPBE": -0.29, "ωB97M-V": -0.62}, "agreement": "The slab's 4 methods with dispersion agree on the sign, and span 0.10 eV, or 14% of r²SCAN+rVV10's value. RPBE, without dispersion, has the same sign as r²SCAN+rVV10.", "zero_point_term_to_add_eV": {"r²SCAN+rVV10": 0.08}}, {"quantity": "reaction energy", "definition": "The energy of the path's end less that of the reactants apart. It's negative where the step releases energy. The product is the minimum in which this path ends, and may not be the lowest.", "eV": {"r²SCAN+rVV10": -1.13, "CCSD(T) on a cluster": -1.06, "HSE06-D3(BJ)": -1.01, "rev-vdW-DF2": -1.02, "RPBE": -0.79, "ωB97M-V": -1.06}, "agreement": "The slab's 4 methods with dispersion agree on the sign, and span 0.12 eV, or 11% of r²SCAN+rVV10's value. RPBE, without dispersion, has the same sign as r²SCAN+rVV10.", "zero_point_term_to_add_eV": {"r²SCAN+rVV10": 0.1}}, {"quantity": "reaction energy to the lowest product found", "definition": "The same equation's energy, to the lowest product of a separate search over sites and conformers, which a learned potential proposed and DFT relaxed. No path to that product was calculated. This case's series take this value. Its route or site: directly. In it O68 is bonded to H102 and Si62; Si79 is bonded to F101, F100, O80 and O70; F101 is bonded to Si79; H102 is bonded to O68.", "eV": {"r²SCAN+rVV10": -1.66, "CCSD(T) on a cluster": -1.59, "HSE06-D3(BJ)": -1.54, "rev-vdW-DF2": -1.53, "RPBE": -1.3, "ωB97M-V": -1.61}, "agreement": "The slab's 4 methods with dispersion agree on the sign, and span 0.13 eV, or 8% of r²SCAN+rVV10's value. RPBE, without dispersion, has the same sign as r²SCAN+rVV10."}], "rate_constants": {"about": "log₁₀ of rates in s⁻¹ over one saddle at one site, by harmonic transition-state theory. Each takes its method's energies, and r²SCAN+rVV10's quantum vibrations of the atoms that the zero-point terms cover, with those under 50 cm⁻¹ raised to that. The spread is that of the methods with dispersion. It isn't the whole error, since tunnelling, other paths, anharmonic motion and the other atoms' entropy are left out. None is given where a barrier is too low for the theory, or from a molecule that the method binds by under 3kT. They haven't been checked against measurements, and aren't rates of growth or etching.", "tables": [{"of": "From the gas over the saddle. It's for a free site and an ideal gas at 1 Torr, and holds while adsorbed molecules mostly desorb again. None is given where they would mostly fill the site.", "rates": [{"celsius": 25, "log10_per_second": {"r²SCAN+rVV10": null, "CCSD(T) on a cluster": -11.0, "HSE06-D3(BJ)": -9.1, "rev-vdW-DF2": -7.0, "RPBE": -11.6, "ωB97M-V": -9.0}}, {"celsius": 250, "log10_per_second": {"r²SCAN+rVV10": -2.8, "CCSD(T) on a cluster": -5.2, "HSE06-D3(BJ)": -4.1, "rev-vdW-DF2": -2.9, "RPBE": -5.5, "ωB97M-V": -4.0}, "spread_in_decades": 2.4}, {"celsius": 600, "log10_per_second": {"r²SCAN+rVV10": -0.6, "CCSD(T) on a cluster": -2.0, "HSE06-D3(BJ)": -1.3, "rev-vdW-DF2": -0.6, "RPBE": -2.2, "ωB97M-V": -1.3}, "spread_in_decades": 1.4}]}, {"of": "From the adsorbed complex over the saddle. The molecule can desorb instead, so this doesn't rank gases by how readily they react.", "rates": [{"celsius": 25, "log10_per_second": {"r²SCAN+rVV10": -7.9, "CCSD(T) on a cluster": -10.5, "HSE06-D3(BJ)": -8.3, "rev-vdW-DF2": -6.2, "RPBE": -5.7, "ωB97M-V": -8.6}, "spread_in_decades": 4.3}, {"celsius": 250, "log10_per_second": {"r²SCAN+rVV10": 0.9, "CCSD(T) on a cluster": -0.6, "HSE06-D3(BJ)": 0.6, "rev-vdW-DF2": 1.8, "RPBE": 2.1, "ωB97M-V": 0.4}, "spread_in_decades": 2.4}, {"celsius": 600, "log10_per_second": {"r²SCAN+rVV10": 5.5, "CCSD(T) on a cluster": 4.6, "HSE06-D3(BJ)": 5.4, "rev-vdW-DF2": 6.1, "RPBE": null, "ωB97M-V": 5.3}, "spread_in_decades": 1.5}]}, {"of": "Backwards from the path's end over the saddle.", "rates": [{"celsius": 25, "log10_per_second": {"r²SCAN+rVV10": -14.9, "CCSD(T) on a cluster": -17.8, "HSE06-D3(BJ)": -15.0, "rev-vdW-DF2": -13.1, "RPBE": -13.8, "ωB97M-V": -15.9}, "spread_in_decades": 4.7}, {"celsius": 250, "log10_per_second": {"r²SCAN+rVV10": -3.1, "CCSD(T) on a cluster": -4.8, "HSE06-D3(BJ)": -3.2, "rev-vdW-DF2": -2.1, "RPBE": -2.5, "ωB97M-V": -3.7}, "spread_in_decades": 2.7}, {"celsius": 600, "log10_per_second": {"r²SCAN+rVV10": 3.1, "CCSD(T) on a cluster": 2.1, "HSE06-D3(BJ)": 3.1, "rev-vdW-DF2": 3.7, "RPBE": 3.5, "ωB97M-V": 2.8}, "spread_in_decades": 1.6}]}]}, "notes": ["The path was built on another form of the surface, to which the potential relaxed it. In DFT that lies 0.03 eV below the prepared one, whose place it takes as the reference."], "states": {"about": "All of these are r²SCAN+rVV10's, unless a key names another method. An atom's number is its place in the cell, and a bonded neighbour is any atom within about 1.3 times the sum of the covalent radii, which at a saddle can be a mere contact. Energies count from the surface before the step, with any arriving gas far away. An imaginary wavenumber is from DFT's curvature along a direction that the optimiser's model gave, so its size is a lower limit. Stiff vibrations are the harmonic ones above 1300 cm⁻¹, of the atoms around the reacting bonds alone. A slab's gap and edges are those of the whole thin slab at its k-points, surface states and underside included, so they aren't the material's own. Where a molecule has no bound empty level, its LUMO is a state of its box. The dipole is the whole cell's, and is positive where its positive end is on top.", "in_order": [{"state": "the surface before the step", "is": "a minimum", "lengths_Å": {"Si79–O80": 1.63}, "bonded_neighbours_Å": {"Si79": "F100 1.59, O70 1.60, O80 1.63, O68 1.63", "O80": "Si79 1.63, Si75 1.63"}, "bader_charges_e": {"Si79": 3.35, "O80": -1.67}, "gap_eV": {"r²SCAN+rVV10": 6.31, "HSE06-D3(BJ)": 7.43}, "band_edges_from_the_vacuum_eV": {"r²SCAN+rVV10": {"highest_filled": -8.29, "lowest_empty": -1.98}, "HSE06-D3(BJ)": {"highest_filled": -9.22, "lowest_empty": -1.78}}, "dipole_e_Å": -0.55, "angles_deg": {"Si79–O80–Si75": 116}}, {"state": "the arriving gas", "is": "a molecule of HF", "lengths_Å": {"F101–H102": 0.92}, "stiff_vibrations_per_cm": [4095], "bonded_neighbours_Å": {"F101": "H102 0.92", "H102": "F101 0.92"}, "bader_charges_e": {"F101": -0.72, "H102": 0.72}, "homo_lumo_gap_eV": {"r²SCAN+rVV10": 9.73, "HSE06-D3(BJ)": 10.74}}, {"state": "the adsorbed complex", "is": "a minimum off the path, the lowest that was found with the gas whole, which may lie at another site", "energy_eV": -0.69, "lengths_Å": {"F101–H102": 0.95, "H102–O96": 1.69, "F101–H99": 2.03}, "stiff_vibrations_per_cm": [3396], "bonded_neighbours_Å": {"O96": "H97 0.98, Si72 1.62", "H99": "O98 0.97", "F101": "H102 0.95", "H102": "F101 0.95"}, "bader_charges_e": {"O96": -1.48, "H99": 0.64, "F101": -0.78, "H102": 0.75, "sum over the atoms from the gas": -0.03}, "gap_eV": {"r²SCAN+rVV10": 6.44, "HSE06-D3(BJ)": 7.59}, "dipole_e_Å": -0.66}, {"state": "the path's start", "is": "a minimum", "energy_eV": -0.3, "lengths_Å": {"Si79–F101": 3.33, "O80–H102": 1.85, "F101–H102": 0.93, "Si79–O80": 1.66}}, {"state": "the saddle", "is": "a saddle", "energy_eV": 0.59, "lengths_Å": {"Si79–F101": 1.89, "O80–H102": 1.14, "F101–H102": 1.23, "Si79–O80": 1.8}, "angles_deg": {"H102–F101–Si79": 77, "O80–Si79–F101": 71, "F101–H102–O80": 129, "Si79–O80–H102": 83}, "imaginary_wavenumber_per_cm": 720, "stiff_vibrations_per_cm": [2021], "bonded_neighbours_Å": {"Si79": "F100 1.59, F101 1.89, O70 1.61, O68 1.68, O80 1.80", "O80": "H102 1.14, Si75 1.67, Si79 1.80", "F101": "H102 1.23, Si79 1.89", "H102": "O80 1.14, F101 1.23"}, "bader_charges_e": {"Si79": 3.36, "O80": -1.59, "F101": -0.8, "H102": 0.69, "sum over the atoms from the gas": -0.1}, "gap_eV": {"r²SCAN+rVV10": 6.37, "HSE06-D3(BJ)": 7.47}, "dipole_e_Å": -0.37}, {"state": "the path's end", "is": "a minimum", "energy_eV": -1.13, "lengths_Å": {"Si79–F101": 1.58, "O80–H102": 0.96, "F101–H102": 1.83, "Si79–O80": 3.89}, "stiff_vibrations_per_cm": [3876], "bonded_neighbours_Å": {"Si79": "F100 1.57, F101 1.58, O70 1.59, O68 1.61", "O80": "H102 0.96, Si75 1.60", "F101": "Si79 1.58", "H102": "O80 0.96"}, "bader_charges_e": {"Si79": 3.37, "O80": -1.46, "F101": -0.87, "H102": 0.64, "sum over the atoms from the gas": -0.22}, "gap_eV": {"r²SCAN+rVV10": 6.28, "HSE06-D3(BJ)": 7.39}, "dipole_e_Å": -0.51}]}, "structures": {"about": "Positions in Å of the reacting groups and the atoms that hold them, with the vacuum along +z. The minima and saddles are r²SCAN+rVV10's. The slab is periodic in its plane, so two bonded atoms may be printed a cell apart.", "the path's start": "O68 11.72 6.03 13.26; O70 9.86 6.05 15.11; Si75 13.14 8.42 14.35; Si79 11.42 6.22 14.85; O80 12.07 7.67 15.34; F100 12.17 5.09 15.65; F101 10.56 7.89 17.60; H102 11.12 8.07 16.88", "the saddle": "O68 11.76 6.11 13.40; O70 9.84 5.78 14.97; Si75 13.23 8.44 14.32; Si79 11.41 6.09 15.05; O80 12.19 7.67 15.38; F100 12.31 4.85 15.48; F101 11.21 6.51 16.88; H102 11.85 7.46 16.45", "the path's end": "O68 11.58 5.85 13.31; O70 9.47 5.13 14.82; Si75 13.15 8.54 14.65; Si79 11.06 5.20 14.69; O80 12.62 8.45 16.16; F100 11.68 3.77 14.90; F101 11.59 6.00 15.95; H102 12.08 7.70 16.41"}, "run_times": ["r²SCAN+rVV10 relaxation, with the learned potential PET-MAD choosing the steps, 12 runs (100 to 102 atoms): 47 to 325 s each on 16 vCPUs (AMD EPYC, AMD EPYC 9755, Intel Xeon, Intel Xeon 6975P-C).", "r²SCAN+rVV10 single point, with a search for lower electronic states, 15 runs (100 to 102 atoms): 35 to 111 s each on 16 vCPUs (AMD EPYC, AMD EPYC 9755, Intel Xeon, Intel Xeon Platinum 8488C).", "search for the lowest product with the learned potential PET-MAD and D3(BJ) (102 atoms): 661 s on 16 vCPUs (AMD EPYC).", "search for the step's paths with the learned potential PET-MAD and D3(BJ) (102 atoms): 3,021 s on 16 vCPUs (AMD EPYC).", "starts for a second search with the learned potential PET-MAD and D3(BJ) (102 atoms): 633 s on 8 vCPUs (AMD EPYC).", "searches for saddles and their ends with a learned potential, and not DFT (102 atoms): 70 s on one shared H100.", "single points on a second search's paths with the learned potential PET-MAD and D3(BJ) (102 atoms): 175 s on 4 vCPUs (AMD EPYC).", "r²SCAN+rVV10 relaxation of a molecule in the DFT code, with the learned potential PET-MAD choosing the steps (2 atoms): 11 s on 8 vCPUs (AMD EPYC).", "r²SCAN+rVV10 single point of a molecule in the DFT code, with a search for lower electronic states (2 atoms): 17 s on 8 vCPUs (AMD EPYC).", "r²SCAN+rVV10 search for saddles and their ends in the DFT code, with the learned potential PET-MAD choosing the steps (102 atoms): 1,692 s on 16 vCPUs (Intel Xeon 6975P-C).", "first guesses at the step's saddles with the learned potential PET-MAD and D3(BJ) (102 atoms): 336 s on 16 vCPUs (Intel Xeon).", "relaxations with a learned potential, and not DFT (102 atoms): 86 s on one shared H100.", "checks of the proposed structures with the learned potential PET-MAD and D3(BJ) (102 atoms): 110 s on 8 vCPUs (AMD EPYC).", "rev-vdW-DF2 single point, with a search for lower electronic states, 2 runs (100 to 102 atoms): 29 to 42 s each on 16 vCPUs (AMD EPYC).", "RPBE single point, with a search for lower electronic states, 2 runs (100 to 102 atoms): 22 to 88 s each on 16 vCPUs (AMD EPYC, Intel Xeon).", "HSE06-D3(BJ) single point, with a search for lower electronic states, 2 runs (100 to 102 atoms): 178 to 246 s each on 16 vCPUs (AMD EPYC, Intel Xeon).", "ωB97M-V single point, with a search for lower electronic states, 2 runs (100 to 102 atoms): 418 to 447 s each on 16 vCPUs (AMD EPYC).", "rev-vdW-DF2 single point of a molecule in the DFT code, with a search for lower electronic states (2 atoms): 9 s on 8 vCPUs (AMD EPYC).", "RPBE single point of a molecule in the DFT code, with a search for lower electronic states (2 atoms): 6 s on 8 vCPUs (AMD EPYC).", "HSE06-D3(BJ) single point of a molecule in the DFT code, with a search for lower electronic states (2 atoms): 12 s on 8 vCPUs (AMD EPYC).", "ωB97M-V single point of a molecule in the DFT code, with a search for lower electronic states (2 atoms): 30 s on 8 vCPUs (AMD EPYC).", "rev-vdW-DF2 single points on 3 structures in the DFT code, with a search for lower electronic states (102 atoms): 108 s on 16 vCPUs (AMD EPYC).", "RPBE single points on 3 structures in the DFT code, with a search for lower electronic states (102 atoms): 127 s on 16 vCPUs (Intel Xeon).", "HSE06-D3(BJ) single points on 3 structures in the DFT code, with a search for lower electronic states (102 atoms): 41 s on one H100.", "ωB97M-V single points on 3 structures in the DFT code, with a search for lower electronic states (102 atoms): 71 s on one H100.", "r²SCAN+rVV10 force constants by finite differences in the DFT code, 4 runs (100 to 102 atoms): 313 to 691 s each on 16 vCPUs (AMD EPYC, AMD EPYC 9755).", "r²SCAN+rVV10 force constants by finite differences in the DFT code (2 atoms): 25 s on 8 vCPUs (AMD EPYC).", "single points of a molecule or a capped cluster in HSE06-D3(BJ), ωB97M-V, r²SCAN+rVV10, in a triple-zeta basis, in the DFT code, 7 runs (2 to 13 atoms): 3 to 28 s each on 8 vCPUs (AMD EPYC, Intel Xeon).", "CCSD(T) of a molecule or a capped cluster in a triple-zeta basis, with MP2 in a quadruple-zeta one, in the DFT code, 6 runs (11 to 13 atoms): 18 to 64 s each on 16 vCPUs (AMD EPYC, Intel Xeon).", "CCSD(T) of a molecule or a capped cluster in a triple-zeta basis, with MP2 in a quadruple-zeta one, in the DFT code (2 atoms): 4 s on 8 vCPUs (AMD EPYC)."]}